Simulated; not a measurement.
{"formula": "Ag3VO4", "space_group": "P-43n", "property": "spin–orbit splittings at the band edges", "method": {"name": "r²SCAN with spin–orbit coupling", "program": "dft", "known_error": "In our tests on 11 semiconductors with no atom heavier than tellurium, r²SCAN's split-off energies were typically 5% under the measured ones (in Carrier and Wei, arXiv:cond-mat/0403409), while its gaps are usually too narrow, and its spin splittings have had only one test against measurement (Sakano et al., arXiv:1205.3005)."}, "notes": ["The bands, and so the gap, were made self-consistent with spin–orbit coupling, with no atom moved.", "The remaining notes are on the crystal's structure and ground state.", "r²SCAN puts Cu's and Ag's filled d levels too high, so such a compound's gap is typically 0.8 to 1.5 eV too narrow, and can close."], "caution": "Some of these results are doubtful; see the notes after them.", "structure": {"cell": {"a": 6.101}, "sites": [["Ag", "6c", 0.25, 0.5, 0], ["V", "2a", 0, 0, 0], ["O", "8e", 0.1638, 0.1638, 0.1638]], "relaxed_in": "r²SCAN", "starting_structure": "a calculated one from the Open Quantum Materials Database"}, "values": {"r²SCAN_gap_without_the_coupling_eV": 1.06, "r²SCAN_gap_with_the_coupling_eV": 1.05, "valence_top_at": "M", "conduction_bottom_at": "Γ", "valence_spin_splitting_meV": 0, "valence_spin_splitting_coefficient_α_eV_Å": 0.08, "conduction_spin_splitting_meV": 0, "conduction_spin_splitting_coefficient_α_eV_Å": "under 0.05"}, "ground_state": {"method": "r²SCAN", "program": "dft", "energy_above_hull_meV_per_atom": 33, "magnetic_order": "none"}, "notes_on_the_results": {"notes": ["r²SCAN's gap with the coupling, 1.05 eV, is well under HSE06's with spin–orbit coupling, 2.08, which can make the spin splittings many times too large.", "Without the coupling, neither edge is a threefold level that lies clear of the other bands, so no split-off energy is given.", "Spins at the valence edge: the band's two branches lie within 1 meV of each other. Near M they part by 2αk, with a linear coefficient α of 0.08 eV Å across [0 0 1] and next to nothing along it. The spins turn the opposite way to k as k goes round the point, in Dresselhaus's pattern. Their component along any one axis makes up at most 50% of their squared length, with each direction of k weighted by its splitting squared. The points that are equivalent to it, or nearly, have other axes, and over them all the share is 33%. Rashba's pattern makes up 0% of the spins' squared length, with the same weights.", "Spins at the conduction edge: the band's two branches lie within 1 meV of each other. Near Γ they have no splitting that is linear in k, or one with a coefficient under 0.05 eV Å.", "The remaining notes are on the crystal's structure and ground state.", "The crystal lies 33 meV per atom above another structure of this formula, a measured one (COD 4001677) in space group C2/c."]}, "run_times": {"this_property": ["r²SCAN+SOC single point with band energies (16 atoms, 54 k-points, with a search for the band edges over many further k-points): 31 s on 16 vCPUs (Intel Xeon)."]}}